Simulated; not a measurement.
{"formula": "SmPdZn", "space_group": "P-62m", "property": "electron–phonon coupling and superconductivity", "method": {"name": "Harmonic phonons and their coupling to the electrons by linear response in r²SCAN, without spin–orbit coupling, and then the isotropic Eliashberg equations, with an assumed μ* of 0.13, the conventional value (arXiv:cond-mat/9604124), which we take at the phonons' root mean square energy", "program": "our DFT code", "known_error": "In our tests on 39 superconductors it gave 0.3 to 5.5 times the measured transition temperature, and typically 1.3 times, on 20 its λ was typically 1.5 times the value inferred from experiment, and a few metals that hardly superconduct, or don't, got transitions of up to 12 K, but no crystal in those tests has 4f moments."}, "notes": ["The mesh of phonons stands for a supercell 12 Å wide. The electrons' smearing of 0.4 eV, with which the phonons were calculated, can hide a weak charge-density wave. For the sums over the Fermi surface, the phonons and their coupling were interpolated onto a much denser mesh.", "Spin fluctuations are left out, and if they are strong here they would lower the transition, or remove it. The 4f moments of Sm, which would break the pairs and could remove any transition, are left out.", "Our own script gets the gap at 0 K, which is Δ and not 2Δ, from the isotropic transition by Mitrović's fit, the coherence length from that gap, and the penetration depth from λ and the plasma energy, as means over directions for a crystal without defects.", "The remaining notes are on the crystal's structure and ground state.", "A real form can lie above another if it is made at high pressure or temperature. DFT can also misrank two forms, as r²SCAN puts rutile above anatase, and hcp Co above bcc.", "Sm is calculated as trivalent, with its 4f electrons held in the core, so their moment and levels are left out. Its PAW file is pslibrary's, regenerated with an added f projector that was set by agreement with VASP."], "caution": "Some of these results are doubtful; see the notes after them.", "values": {"electron_phonon_coupling_lambda": 0.68, "lambda_by_the_element_that_moves": {"Sm": 0.26, "Pd": 0.24, "Zn": 0.19}, "three_lowest_branches_share_of_lambda_percent": 25, "most_strongly_coupled_share_of_the_zone_that_gives_half_of_lambda_percent": 44, "superconducting_temperature_without_4f_moments_K": 2.6, "superconducting_temperature_at_other_mu_star_without_4f_moments_K": {"0.10": 3.5, "0.16": 1.8}, "superconducting_temperature_anisotropic_without_4f_moments_K": 2.8, "superconducting_temperature_by_mcmillans_formula_without_4f_moments_K": 2.8, "superconducting_temperature_by_allen_and_dynes_formula_without_4f_moments_K": 2.9, "superconducting_gap_without_4f_moments_meV": 0.4, "gap_spread_without_4f_moments_percent": 22, "london_penetration_depth_without_4f_moments_nm": 68, "coherence_length_without_4f_moments_nm": 120, "sommerfeld_coefficient_with_phonon_enhancement_mJ_per_K2_per_mol_of_formula_units": 8.4, "states_of_both_spins_at_fermi_level_per_eV_per_atom": 0.71, "plasma_energy_eV": 3.8, "root_mean_square_fermi_speed_1e6_m_per_s": 0.4, "coupling_weighted_logarithmic_mean_phonon_energy_meV": 9.8, "coupling_weighted_root_mean_square_phonon_energy_meV": 12, "lambda_times_mean_square_phonon_energy_meV2": 90, "phonon_energy_below_which_half_of_lambda_lies_meV": 10, "highest_phonon_energy_meV": 21}, "structure": {"cell": {"a": 7.334, "c": 3.904}, "sites": [["Sm", "3f", 0.4078, 0, 0], ["Pd", "1a", 0, 0, 0], ["Pd", "2d", "1/3", "2/3", 0.5], ["Zn", "3g", 0.7561, 0, 0.5]], "relaxed_in": "r²SCAN", "starting_structure": "a calculated one from the Materials Project"}, "ground_state": {"method": "r²SCAN", "program": "our DFT code", "energy_above_hull_meV_per_atom": 9, "magnetic_order_without_4f_moments": "none"}, "notes_on_the_results": {"notes": ["The density of states is averaged over much less than 0.1 eV, and a mean over that range differs from it.", "The anisotropic transition temperature is from equations that let the gap vary over the Fermi surface, and follow the density of states away from the Fermi level. At a quarter of that temperature, the middle 90% of the states at the Fermi level have gaps of 0.38 to 0.47 meV, a spread of 22% of their mean.", "With an eighth of the points on the mesh for the Fermi surface, λ comes out within 1%, and the transition within 0.1 K. The full mesh's density of states is within 3% of the converged one. The phonons' own mesh wasn't refined. At q = (0, 0, 0.5) and q = (0.5, 0, 0.5) in the reciprocal axes of the cell that is given, where a distortion would double the primitive cell, the phonons are merely interpolated, so an instability there could be missed.", "The remaining notes are on the crystal's structure and ground state.", "The crystal lies 9 meV per atom above another structure of this formula, one built by analogy with a form of CePdZn, in space group Pnma."]}, "run_times": {"this_property": ["Our DFT code, r²SCAN single point, 2 runs (9 atoms): 6 s (54 k-points) and 20 s (637 k-points) on 4 vCPUs (AMD EPYC).", "Our DFT code, r²SCAN relaxation (9 atoms, 250 k-points, 4 steps): 18 s on 4 vCPUs (AMD EPYC).", "Our DFT code, r²SCAN DFPT electron–phonon coupling with its ground state, Boltzmann resistivity and Eliashberg equations (9 atoms, 324 k-points, 12-point q-mesh, 6,144-point fine k- and q-mesh): 14 min on 60 vCPUs (Intel Xeon).", "Together these used 14 vCPU-hours."]}}